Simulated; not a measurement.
{"formula": "Ce2Os2Si2C", "space_group": "C2/m", "property": "magnetic ground state among collinear orders", "method": {"name": "r²SCAN", "program": "dft", "known_error": "On compounds of Ce, Yb and the actinides in our tests, it told rightly whether a magnet has a net moment or is an antiferromagnet in 29 of 41, and gave moments to 30 of 43 that have no magnetic order. Its competing phases and elements may have used any of our builds. Put on one zero, their energies agreed within 0.13 meV per atom in nine of ten, but about one magnetic run in fifty ended in another state."}, "notes": ["The moments are spins alone, and a site's is that within a sphere whose radius is about 0.4 of its atom's shortest bond.", "The values with spin–orbit coupling rest on a further run, with no atom moved and the spins started along c. All the others leave it out. A small change in Ce's spin doesn't show that the coupling matters little.", "The polarisation is averaged over about 0.1 eV.", "r²SCAN leaves the 4f electron of trivalent Ce at the Fermi level, which can make an insulator a metal. A partly filled 4f shell has several states in r²SCAN, and a calculation can end in one that is up to 0.1 eV per atom above the lowest.", "r²SCAN can give a metal moments that are too large, or that the real one lacks, and can choose the wrong order.", "The moment on Ce is the spin alone, without the orbital moment, which opposes the spin and is usually larger."], "caution": "Some of these results are doubtful; see the notes after them.", "values": {"magnetic_order": "ferromagnetic", "kind_of_order_is_decided_in_this_method": false, "net_moment_μB_per_formula_unit": 2.07, "magnetisation_T": 0.19, "site_moments_μB": {"Ce": 0.84}, "spin_polarisation_at_fermi_level_percent": 47, "with_spin_orbit": {"sizes_of_spin_moments_μB": {"Ce": 0.82}, "net_spin_moment_μB_per_formula_unit": 2.03}, "without_it_on_the_same_k_points": {"sizes_of_spin_moments_μB": {"Ce": 0.84}, "net_spin_moment_μB_per_formula_unit": 2.08}, "list_of_orders": [{"order": "parallel spins", "energy_meV_per_magnetic_atom": 0}, {"order": "spins opposed in none of the Ce–Ce pairs at 3.55 Å, half at 3.78 Å and all at 3.92 Å", "energy_meV_per_magnetic_atom": 3.2}, {"order": "spins opposed in none of the Ce–Ce pairs at 3.55 Å, half at 3.78 Å and none at 3.92 Å", "energy_meV_per_magnetic_atom": 4.4}, {"order": "spins opposed in all of the Ce–Ce pairs at 3.55 Å, none at 3.78 Å and none at 3.92 Å", "energy_meV_per_magnetic_atom": 4.5}]}, "structure": {"cell": {"a": 11.114, "b": 4.149, "c": 7.117, "beta": 129.59}, "sites": [["Ce", "4i", 0.4342, 0, 0.1708], ["Os", "4i", 0.2027, 0, 0.3106], ["Si", "4i", 0.1622, 0, 0.6077], ["C", "2a", 0, 0, 0]], "relaxed_in": "r²SCAN", "starting_structure": "a calculated one, made by putting other elements into a structure from the Materials Project or the Crystallography Open Database and relaxing it with the learned potential PET-OMat"}, "ground_state": {"method": "r²SCAN", "program": "dft", "energy_above_hull_meV_per_atom": 0}, "notes_on_the_results": {"notes": ["By their coarse meshes of k-points, the list's energies can be several meV off.", "The magnetic order is undecided, since the lowest states are too close to rank with confidence. One of them has opposed spins and no net moment, and the values are for another.", "This is the lowest state found from 14 collinear starts. The list's distances and energies, per Ce, are from rougher runs with fewer k-points, on the structure relaxed from parallel spins. With the two compared states relaxed and with the full k-points, the best other state lies 3.4 meV per Ce higher. The list leaves out further states, from +5.3 up."]}}